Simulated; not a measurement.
{"formula": "AgSn2TeS3", "space_group": "R-3m", "property": "band gap under pressure", "method": {"name": "r²SCAN+rVV10, from cells of slightly less and more volume with the shape and atoms relaxed, at 0 K", "program": "dft", "known_error": "In our tests of r²SCAN on nine mostly stiff crystals without moments, the gap's dE/d ln V was on average 1.0 eV from the measured one and its dE/dP 7 meV per GPa, though a soft crystal's error per GPa can be many times that."}, "notes": ["The slopes leave out spin–orbit coupling, which can change them.", "The remaining notes are on the crystal's structure and ground state.", "r²SCAN+rVV10 puts Cu's and Ag's filled d levels too high, so such a compound's gap is typically 0.6 to 1.1 eV too narrow, and can close."], "values": {"gap_slope_with_pressure_meV_per_GPa": null, "gap_slope_with_log_volume_eV": null, "least_direct_gap_slope_with_log_volume_eV": null, "hydrostatic_bulk_modulus_GPa": 43.4}, "structure": {"cell": {"a": 7.841, "c": 20.267}, "sites": [["Ag", "6c", 0, 0, 0.4261], ["Sn", "3a", 0, 0, 0], ["Sn", "9d", 0.5, 0, 0.5], ["Te", "6c", 0, 0, 0.2597], ["S", "18h", 0.153, 0.847, 0.0982]], "relaxed_in": "r²SCAN+rVV10", "starting_structure": "a calculated one from the Alexandria database"}, "ground_state": {"method": "r²SCAN+rVV10", "program": "dft", "energy_above_hull_meV_per_atom": 60, "band_gap_eV": 0.1, "band_gap_with_spin_orbit_eV": 0.12, "magnetic_order": "none"}, "notes_on_the_results": {"notes": ["With 1% less and more volume (steps of 0.01 in ln V), and the shape and atoms relaxed, the pressure changes by +0.44 and −0.43 GPa, which is a bulk modulus of 43.4 GPa. Each 1% of volume changes a by 0.14% and c by 0.71%.", "The r²SCAN+rVV10 gap falls under 0.05 eV, which counts as none, when squeezed, so no slope is given. From the squeezed cell to the stretched one, the conduction bands begin 0.042, 0.104 and 0.165 eV above the top of the valence bands."]}, "run_times": {"this_property": ["r²SCAN+rVV10 relaxation in a fixed cell, 7 runs (14 atoms, 5×5×5 k-mesh): from 8 s (1 step) to 18 s (5 steps) on 16 vCPUs (AMD EPYC), summing to 88 s.", "r²SCAN+rVV10 single point with band energies, 3 runs (14 atoms): from 11 s (4×4×4 k-mesh, bands at 62 k-points) to 16 s (5×5×5 k-mesh, bands at 92 k-points) on 16 vCPUs (AMD EPYC), summing to 39 s.", "Together these used 34 vCPU-minutes."]}}